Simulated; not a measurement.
{"case": "Hf in place of Si at the interface of SiO₂ on Si(001), graded model", "method": "The results below are calculated by density functional theory, and not measured. Each follows the name of its functional. The learned potential PET-MAD relaxed 268 starting structures. From its lowest, undistorted sites and displacements of the best, r²SCAN in our DFT code (PAW, 500 eV, Gaussian smearing of 0.1 eV) relaxed 27 to 0.02 eV/Å on a shifted 3×3 k-mesh, and gave the listed sites' values on 6×6. The slab has a dipole correction. Its two ends are held, at the distance that PET-MAD's relaxation or else the clean cell gave, unless r²SCAN's stress across it was over 0.3 GPa and so reset that. HSE06, also in our DFT code, ran on the whole cell at r²SCAN's structures. Its value is its difference from r²SCAN on 3×3, added to r²SCAN's. Taking that on 2×2 instead moves the energies and shifts that are given by up to 0.01 eV. For the lower density, only each region's lowest site, and any undistorted rival of a distorted one, were relaxed again by r²SCAN in a wider cell, with spin where they had it and values on 2×2. The meshes leave a change of under about 0.03 eV between the densities unresolved. A site has spin only where a moment is given. Nothing has spin–orbit coupling.", "check_against_measurements": "This method failed its check against measurements: at Si/SiO₂, r²SCAN missed six segregation energies from silicon's interior by 0.46 eV (root mean square), binding all five donors and acceptors 0.4 to 0.5 eV too weakly, and HSE06 did no better. Four energies that involve the oxide's interior put the dopant 2.5 to 4.6 eV too high there, and five potential steps missed measured changes in the band offset, mostly at unknown densities of dopant, by 1.06 eV, against 0.64 eV for guessing no change. No measurement tested the offsets themselves, which site is lowest, or any interface but SiO₂ on Si and on SiC.", "numerical_checks": "In 13 cases at insulators, r²SCAN single points in VASP came within 0.06 eV of our DFT code's for one segregation energy each and any shift, and a finer k-mesh moved those by up to 0.03 eV. A longer search found one lower site for that energy, of N by 0.18 eV, and a form of Se in Si that only a dense sheet can take.", "limits": "This is one ordered interface at 0 K, with one dopant atom in each cell. It has no steps, dislocations, vacancies, clusters or second phases, which can dominate a real sample, and nothing tests whether so much of the dopant would dissolve.", "interface": "Calculated figures here are r²SCAN's, unless another method is named. The slab has 30 Å of Si(001), at r²SCAN's lattice constant (a = 5.444 Å), under 15 Å of SiO₂. The oxide is one small network of SiO₄ tetrahedra, of about 2.1 g/cm³ on average, which stands in for the glass but repeats with the cell. The middle of its widest cage is about 3.1 Å from the nearest atom. No bond dangles, and hydrogen closes both outer faces. The cell has four Si atoms that bond both to O and to the semiconductor, with which they are counted. They lie over 2.4 Å of height, and of them one has one O neighbour, two have two O neighbours and one has three O neighbours. One O atom bridges two of them. It is from 256 networks that were annealed by switching bonds under a model of springs. Of the denser ones with this bonding, the learned potential PET-MAD picked and annealed four of low energy, and r²SCAN's energies chose among those. A real interface has many local structures, and this is only one. It was relaxed in r²SCAN with its top free, and its outer atoms at both ends are held from then on. Two dozen coolings of 3 ps with PET-MAD, which began at 700 to 1900 K, all returned to it.", "definitions": "The segregation energy is that of the cell with Hf on the lowest site found at the interface, less that with it on the lowest found in one side's interior, both in place of Si. It is negative where the dopant prefers the interface, which reaches from about 4.2 Å under the boundary to 3.5 Å over it. The boundary is the height at which Si, below, meets SiO₂. The energies in sites count from that lowest site at the interface. Every cell is neutral and has one dopant, so in an interior too the dopants form a sheet. Its carriers can pass to the other side, 1 to 2 nm away, so that reference isn't a bulk crystal's at a set Fermi level. The shift, or potential step, is the rise that the dopant gives to the bands of SiO₂ against those of Si, from the electrostatic potential at each side's deep atoms. Hf was also tried in place of O or as an interstitial, with DFT only where the potential put that near the lowest. Sites that replace different atoms are compared at the chemical potentials that the crystals Si and SiO₂ set, which is the oxygen-poor limit, with silica or germania in the quartz form.", "warnings": ["Some of these results are doubtful; see the notes after them."], "dopant_density_in_1e14_per_cm2": 1.69, "segregation_energy_eV": {"from the interior of Si": {"r2SCAN": -3.68, "HSE06": -3.74}, "from the interior of SiO₂": {"r2SCAN": null, "HSE06": null}}, "potential_step_eV": {"r2SCAN": 0.38, "HSE06": 0.41}, "lowest_site_at_the_interface": {"relaxed_in": "r2SCAN", "place": "the interface", "sort": "in place of Si", "height_over_the_boundary_A": 2.6, "neighbours": "5 O at 1.92 to 2.71 Å", "replaces_atom": 110}, "partition_energy_eV": {"inside SiO₂ less inside Si": {"r2SCAN": null, "HSE06": null}}, "at_a_lower_density_in_r2SCAN": {"dopant_density_in_1e14_per_cm2": 0.42, "segregation_energy_eV": {"from the interior of Si": -3.72, "from the interior of SiO₂": null}, "potential_step_eV": 0.12, "neighbours_at_the_interface": "5 O at 1.93 to 2.54 Å"}, "sites": [{"relaxed_in": "r2SCAN", "place": "the interior of Si", "sort": "in place of Si", "height_over_the_boundary_A": -14.7, "neighbours": "4 Si at 2.58 Å", "replaces_atom": 42, "counts_as_the_interface": false, "energy_eV": {"r2SCAN": 3.68, "HSE06": 3.74}}, {"relaxed_in": "r2SCAN", "place": "the interior of Si", "sort": "in place of Si", "height_over_the_boundary_A": -14.2, "neighbours": "6 Si at 2.52 to 3.16 Å", "replaces_atom": 42, "moved_off_that_site_A": 0.9, "counts_as_the_interface": false, "energy_eV": {"r2SCAN": 3.76}, "raises_the_upper_ends_levels_against_the_lowers_by_eV": {"r2SCAN": -0.35}}, {"relaxed_in": "r2SCAN", "place": "the sixth atomic layer of Si", "sort": "in place of Si", "height_over_the_boundary_A": -7.9, "neighbours": "4 Si at 2.58 to 2.59 Å", "replaces_atom": 21, "counts_as_the_interface": false, "energy_eV": {"r2SCAN": 3.66}}, {"relaxed_in": "r2SCAN", "place": "the third atomic layer of Si", "sort": "in place of Si", "height_over_the_boundary_A": -3.7, "neighbours": "4 Si at 2.59 to 2.61 Å", "replaces_atom": 11, "counts_as_the_interface": true, "energy_eV": {"r2SCAN": 3.33}, "potential_step_eV": {"r2SCAN": -0.04}}, {"relaxed_in": "r2SCAN", "place": "the first atomic layer of Si", "sort": "in place of Si", "height_over_the_boundary_A": 1.3, "neighbours": "3 O at 1.92 Å and 1 Si at 2.70 Å", "replaces_atom": 106, "counts_as_the_interface": true, "energy_eV": {"r2SCAN": 0.25}, "potential_step_eV": {"r2SCAN": -0.25}}, {"relaxed_in": "r2SCAN", "place": "the interface", "sort": "in place of Si", "height_over_the_boundary_A": 1.5, "neighbours": "4 O at 1.91 to 1.93 Å", "replaces_atom": 105, "counts_as_the_interface": true, "energy_eV": {"r2SCAN": 0.41}, "potential_step_eV": {"r2SCAN": 0.0}}, {"relaxed_in": "r2SCAN", "place": "the interface", "sort": "in place of Si", "height_over_the_boundary_A": 2.6, "neighbours": "5 O at 1.92 to 2.71 Å", "replaces_atom": 110, "counts_as_the_interface": true, "energy_eV": {"r2SCAN": 0.0, "HSE06": 0.0}, "potential_step_eV": {"r2SCAN": 0.38, "HSE06": 0.41}}, {"relaxed_in": "r2SCAN", "place": "the interface", "sort": "in place of Si", "height_over_the_boundary_A": 3.2, "neighbours": "4 O at 1.92 to 1.94 Å", "replaces_atom": 99, "counts_as_the_interface": true, "energy_eV": {"r2SCAN": 0.07, "HSE06": 0.03}, "potential_step_eV": {"r2SCAN": -0.03, "HSE06": -0.02}}, {"relaxed_in": "r2SCAN", "place": "the interior of SiO₂", "sort": "in place of Si", "height_over_the_boundary_A": 7.6, "neighbours": "4 O at 1.91 to 1.95 Å", "replaces_atom": 111, "counts_as_the_interface": false, "energy_eV": {"r2SCAN": 0.31}}, {"relaxed_in": "r2SCAN", "place": "the interior of SiO₂", "sort": "in place of Si", "height_over_the_boundary_A": 9.3, "neighbours": "4 O at 1.92 to 1.94 Å", "replaces_atom": 113, "largest_move_of_another_atom_A": 0.6, "counts_as_the_interface": false, "energy_eV": {"r2SCAN": 0.31, "HSE06": 0.27}}], "change_in_an_electrons_potential_energy": {"about": "In r²SCAN, with the dopant on that lowest site: the median over the other atoms in slices of 4 Å, against the deep atoms of Si.", "height_over_the_boundary_A": [-29, -26, -22, -17, -13, -10, -7, -2, 2, 6, 10, 14], "eV": [0.0, 0.0, 0.0, 0.0, 0.0, 0.0, 0.0, 0.0, 0.26, 0.4, 0.39, 0.39]}, "why_null": ["For r²SCAN's segregation energy from SiO₂, HSE06's segregation energy from SiO₂, r²SCAN's partition energy, HSE06's partition energy and the lower density's energy from SiO₂: such values for the interior of SiO₂ missed measurements by 2.5 eV or more, so the calculated energies in the oxide are given only in sites."], "structures": {"about": "Cartesian positions in Å, both relaxed in r²SCAN. The doped one has the lowest site at the interface, and began from PET-MAD's relaxed structure. Atoms count from 1.", "cell": [[7.6995, 0.0, 0.0], [0.0, 7.6995, 0.0], [0.0, 0.0, 59.8779]], "boundary_z": 37.13, "held_atoms": [81, 82, 83, 84, 85, 86, 87, 88, 89, 90, 91, 92, 93, 94, 95, 96, 101, 103, 118, 119, 120, 121, 125, 127, 134, 141, 150, 156, 159], "clean": ["Si 2.568 6.388 47.371", "Si 4.030 1.431 51.737", "Si 6.597 5.967 43.542", "Si 6.561 5.600 51.780", "Si 5.787 2.005 34.659", "Si 5.857 5.680 34.618", "Si 1.823 2.038 34.635", "Si 1.973 5.717 34.680", "Si 5.777 3.834 33.173", "Si 5.808 0.004 33.382", "Si 1.896 0.014 33.392", "Si 1.933 3.883 33.189", "Si 3.851 3.862 31.847", "Si 3.850 0.024 32.026", "Si 0.005 7.698 31.972", "Si 0.009 3.863 31.849", "Si 3.856 1.898 30.569", "Si 3.845 5.834 30.579", "Si 0.018 1.902 30.561", "Si 7.693 5.812 30.549", "Si 5.783 1.913 29.209", "Si 5.764 5.813 29.202", "Si 1.937 1.907 29.198", "Si 1.928 5.809 29.204", "Si 5.772 3.861 27.868", "Si 5.777 0.014 27.820", "Si 1.929 0.007 27.816", "Si 1.933 3.859 27.865", "Si 3.853 3.858 26.494", "Si 3.854 0.010 26.463", "Si 0.002 0.010 26.465", "Si 0.002 3.861 26.503", "Si 3.851 1.941 25.117", "Si 3.854 5.776 25.119", "Si 0.001 1.944 25.123", "Si 0.002 5.775 25.122", "Si 5.777 1.939 23.759", "Si 5.778 5.777 23.758", "Si 1.925 1.939 23.759", "Si 1.927 5.778 23.760", "Si 5.777 3.857 22.392", "Si 5.778 0.008 22.403", "Si 1.926 0.008 22.404", "Si 1.927 3.858 22.393", "Si 3.852 3.857 21.034", "Si 3.852 0.007 21.042", "Si 0.002 0.007 21.040", "Si 0.002 3.857 21.033", "Si 3.852 1.929 19.677", "Si 3.851 5.783 19.677", "Si 0.002 1.930 19.676", "Si 0.002 5.783 19.676", "Si 5.776 1.929 18.315", "Si 5.776 5.781 18.315", "Si 1.927 1.929 18.315", "Si 1.927 5.781 18.315", "Si 5.776 3.855 16.956", "Si 5.776 0.005 16.953", "Si 1.927 0.005 16.953", "Si 1.927 3.855 16.956", "Si 3.851 3.854 15.594", "Si 3.851 0.004 15.593", "Si 0.001 0.004 15.593", "Si 0.001 3.854 15.595", "Si 3.851 1.929 14.233", "Si 3.851 5.778 14.233", "Si 0.001 1.929 14.233", "Si 0.001 5.778 14.233", "Si 5.776 1.928 12.872", "Si 5.776 5.777 12.872", "Si 1.926 1.928 12.872", "Si 1.926 5.777 12.872", "Si 5.775 3.852 11.512", "Si 5.775 0.002 11.512", "Si 1.926 0.002 11.512", "Si 1.926 3.852 11.512", "Si 3.850 3.850 10.153", "Si 3.850 0.000 10.153", "Si 0.001 0.000 10.153", "Si 0.001 3.850 10.153", "Si 3.850 1.925 8.796", "Si 3.850 5.775 8.796", "Si 0.000 1.925 8.796", "Si 0.000 5.775 8.796", "Si 5.775 1.925 7.435", "Si 5.775 5.775 7.435", "Si 1.925 1.925 7.435", "Si 1.925 5.775 7.435", "H 5.775 0.771 6.500", "H 5.775 3.079 6.500", "H 5.775 6.929 6.500", "H 5.775 4.621 6.500", "H 1.925 3.079 6.500", "H 1.925 0.771 6.500", "H 1.925 4.621 6.500", "H 1.925 6.929 6.500", "Si 0.177 2.586 46.601", "Si 3.782 2.265 35.870", "Si 1.968 2.787 40.351", "Si 0.054 5.089 35.896", "Si 3.562 6.149 51.914", "Si 5.222 1.011 42.719", "Si 6.892 2.528 52.227", "Si 1.234 5.495 49.870", "Si 0.532 6.769 38.531", "Si 7.414 2.028 38.225", "Si 2.135 0.528 42.471", "Si 7.648 2.681 35.967", "Si 1.035 5.633 41.309", "Si 4.875 1.760 39.806", "Si 5.565 3.366 44.715", "Si 3.322 1.233 48.821", "Si 3.211 3.492 46.707", "Si 3.588 7.570 38.010", "Si 0.654 2.492 49.526", "Si 0.760 7.583 45.197", "Si 3.961 5.340 35.943", "H 6.819 6.610 52.815", "H 3.142 5.327 53.054", "H 0.042 1.942 53.266", "H 2.922 2.355 52.011", "O 1.807 4.256 40.994", "O 3.630 0.902 42.907", "O 3.693 2.490 47.881", "O 3.697 7.689 52.402", "O 5.963 2.483 38.836", "O 7.405 2.079 50.753", "O 7.341 6.458 44.896", "O 5.580 4.763 43.894", "O 7.361 0.404 38.304", "O 3.516 2.643 39.888", "O 1.212 0.543 43.791", "O 2.082 7.198 38.421", "O 7.496 5.895 50.487", "O 1.323 6.080 48.367", "O 2.015 6.887 45.939", "O 6.767 3.418 45.792", "O 3.627 1.186 37.077", "O 0.258 6.149 39.990", "O 1.409 3.886 49.855", "O 2.456 6.091 50.737", "O 4.260 1.256 50.134", "O 0.161 1.038 46.144", "O 1.773 1.347 49.299", "O 3.419 5.029 47.173", "O 0.106 5.670 37.434", "O 1.650 3.222 46.357", "O 7.663 5.383 42.481", "O 4.461 0.262 39.309", "O 5.377 2.005 52.412", "O 2.099 6.760 41.785", "O 1.592 1.641 41.432", "O 5.844 7.239 42.902", "O 5.568 1.587 41.251", "O 5.809 2.067 43.785", "O 6.939 4.140 52.375", "O 3.506 7.542 48.014", "O 4.115 3.218 45.406", "O 4.997 5.633 51.344", "O 0.955 2.624 39.094", "O 4.197 6.286 37.255", "O 3.854 3.791 36.489", "O 7.491 2.657 48.172"], "doped": ["Si 2.555 6.406 47.362", "Si 4.031 1.430 51.736", "Si 6.505 6.005 43.485", "Si 6.562 5.600 51.780", "Si 5.852 2.020 34.491", "Si 5.841 5.687 34.345", "Si 1.933 2.025 34.480", "Si 1.938 5.727 34.440", "Si 5.800 3.814 32.951", "Si 5.835 0.035 33.167", "Si 1.930 0.032 33.178", "Si 1.975 3.861 32.996", "Si 3.875 3.861 31.628", "Si 3.879 0.041 31.807", "Si 0.035 7.718 31.759", "Si 0.047 3.837 31.648", "Si 3.872 1.905 30.341", "Si 3.880 5.840 30.369", "Si 0.041 1.902 30.330", "Si 7.732 5.806 30.360", "Si 5.803 1.915 28.985", "Si 5.803 5.812 28.999", "Si 1.958 1.908 28.968", "Si 1.957 5.811 28.996", "Si 5.798 3.866 27.649", "Si 5.804 0.009 27.606", "Si 1.952 0.003 27.596", "Si 1.957 3.866 27.645", "Si 3.877 3.862 26.274", "Si 3.879 0.005 26.245", "Si 0.025 0.008 26.244", "Si 0.026 3.865 26.281", "Si 3.874 1.940 24.900", "Si 3.876 5.776 24.894", "Si 0.023 1.945 24.902", "Si 0.022 5.776 24.896", "Si 5.798 1.939 23.537", "Si 5.798 5.777 23.531", "Si 1.947 1.939 23.538", "Si 1.947 5.778 23.534", "Si 5.795 3.856 22.166", "Si 5.796 0.009 22.177", "Si 1.944 0.009 22.178", "Si 1.945 3.857 22.168", "Si 3.869 3.856 20.805", "Si 3.869 0.008 20.813", "Si 0.019 0.008 20.812", "Si 0.020 3.856 20.805", "Si 3.866 1.930 19.445", "Si 3.866 5.783 19.447", "Si 0.017 1.930 19.445", "Si 0.017 5.783 19.446", "Si 5.790 1.929 18.082", "Si 5.790 5.781 18.083", "Si 1.940 1.929 18.082", "Si 1.940 5.781 18.083", "Si 5.787 3.855 16.721", "Si 5.787 0.005 16.719", "Si 1.937 0.005 16.718", "Si 1.938 3.855 16.721", "Si 3.861 3.854 15.357", "Si 3.861 0.004 15.356", "Si 0.012 0.004 15.356", "Si 0.012 3.854 15.358", "Si 3.859 1.929 13.994", "Si 3.859 5.778 13.993", "Si 0.009 1.929 13.994", "Si 0.009 5.778 13.993", "Si 5.782 1.928 12.631", "Si 5.782 5.777 12.631", "Si 1.933 1.928 12.631", "Si 1.933 5.777 12.631", "Si 5.780 3.852 11.268", "Si 5.780 0.002 11.269", "Si 1.930 0.002 11.269", "Si 1.930 3.852 11.268", "Si 3.854 3.850 9.907", "Si 3.854 0.001 9.907", "Si 0.004 0.001 9.907", "Si 0.004 3.850 9.907", "Si 3.850 1.925 8.547", "Si 3.850 5.775 8.547", "Si 0.000 1.925 8.547", "Si 0.000 5.775 8.547", "Si 5.775 1.925 7.186", "Si 5.775 5.775 7.186", "Si 1.925 1.925 7.186", "Si 1.925 5.775 7.186", "H 5.775 0.771 6.252", "H 5.775 3.079 6.252", "H 5.775 6.929 6.252", "H 5.775 4.621 6.252", "H 1.925 3.079 6.252", "H 1.925 0.771 6.252", "H 1.925 4.621 6.252", "H 1.925 6.929 6.252", "Si 0.167 2.538 46.595", "Si 3.886 2.309 35.767", "Si 1.861 2.912 40.328", "Si 0.004 5.161 35.673", "Si 3.562 6.149 51.914", "Si 5.170 1.008 42.720", "Si 6.892 2.528 52.227", "Si 1.232 5.505 49.860", "Si 0.390 6.958 38.233", "Si 7.529 2.225 38.011", "Si 2.055 0.659 42.363", "Si 7.754 2.731 35.740", "Si 0.898 5.816 41.132", "Hf 4.960 1.749 39.587", "Si 5.560 3.347 44.727", "Si 3.331 1.236 48.823", "Si 3.195 3.492 46.714", "Si 3.459 7.607 37.770", "Si 0.654 2.483 49.523", "Si 0.796 7.593 45.129", "Si 3.930 5.390 35.654", "H 6.819 6.610 52.815", "H 3.142 5.327 53.054", "H 0.042 1.942 53.266", "H 2.922 2.355 52.011", "O 1.546 4.361 40.948", "O 3.565 1.123 42.624", "O 3.700 2.496 47.884", "O 3.697 7.689 52.402", "O 6.177 2.917 38.542", "O 7.405 2.079 50.753", "O 7.447 6.430 44.733", "O 5.650 4.696 43.854", "O 7.167 0.609 38.255", "O 3.439 2.833 40.036", "O 1.275 0.637 43.775", "O 1.858 7.457 37.771", "O 7.496 5.895 50.487", "O 1.311 6.115 48.365", "O 2.027 6.902 45.917", "O 6.753 3.387 45.811", "O 3.872 1.381 37.137", "O 0.359 6.310 39.690", "O 1.393 3.894 49.818", "O 2.456 6.091 50.737", "O 4.272 1.252 50.134", "O 0.137 1.001 46.098", "O 1.788 1.350 49.318", "O 3.383 5.030 47.185", "O -0.127 5.875 37.154", "O 1.641 3.181 46.363", "O 7.375 5.701 42.164", "O 4.119 -0.012 39.217", "O 5.377 2.005 52.412", "O 1.981 6.882 41.692", "O 1.391 1.750 41.363", "O 5.489 7.202 43.168", "O 5.809 1.365 41.282", "O 5.749 2.041 43.808", "O 6.939 4.140 52.375", "O 3.506 7.551 48.004", "O 4.101 3.257 45.408", "O 4.997 5.633 51.344", "O 1.099 2.677 38.907", "O 4.093 6.421 36.898", "O 3.879 3.869 36.279", "O 7.485 2.592 48.167"]}, "notes_on_the_results": {"warnings": ["In r²SCAN a site at the interface is only 0.07 eV over the interface's lowest and gives a shift of −0.03 eV, so the shift hangs on which is taken.", "Inside SiO₂, the lowest site is a distorted one only at the higher density, and the lower density's values take an undistorted one."]}, "run_times": ["r²SCAN relaxation in our DFT code, 42 runs (163 to 164 atoms): 84 to 491 s each on 16 vCPUs (AMD EPYC, Intel Xeon).", "search of the dopant's sites with the learned potential PET-MAD (163 atoms): 536 s on 16 vCPUs (Intel Xeon).", "r²SCAN single point in our DFT code, 22 runs (2 to 163 atoms): 4 to 399 s each on 16 vCPUs (AMD EPYC, Intel Xeon).", "HSE06 single point in our DFT code, 5 runs (163 atoms): 118 to 170 s each on 32 vCPUs (AMD EPYC).", "HSE06 single point in our DFT code, 5 runs (163 atoms): 103 to 117 s each on 16 vCPUs (AMD EPYC).", "r²SCAN relaxation in our DFT code, 5 runs (652 atoms): 401 to 1,881 s each on 60 vCPUs (AMD EPYC, Intel Xeon).", "r²SCAN single point in our DFT code, 5 runs (652 atoms): 261 to 670 s each on 32 vCPUs (AMD EPYC).", "r²SCAN band edges of a bulk crystal in our DFT code, 2 runs (2 atoms): 4 to 5 s each on 16 vCPUs (AMD EPYC).", "HSE06 band edges of a bulk crystal in our DFT code (2 atoms): 6 s on 16 vCPUs (AMD EPYC)."]}